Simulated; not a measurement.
{"formula": "Rb4(O2)3", "space_group": "P1", "property": "a calculation that gave no result", "of": {"calculation": "magnetocrystalline anisotropy", "settings": {"functional": "r2SCAN", "self-consistent": false}}, "method": {"name": "magnetocrystalline anisotropy, for the crystal as relaxed in r²SCAN", "program": "dft"}, "notes": ["The remaining notes are on the crystal's structure and ground state.", "r²SCAN can give a metal moments that are too large, or that the real one lacks, and can choose the wrong order."], "caution": "The crystal's structure or ground state is in some doubt; see the notes after the results.", "structure": {"cell": {"a": 7.86, "b": 7.918, "c": 7.929, "alpha": 108.76, "beta": 107.68, "gamma": 109.5}, "sites": [["Rb", "1a", 0, 0, 0], ["Rb", "1a", 0.0148, 0.5128, 0.009], ["Rb", "1a", 0.1264, 0.4082, 0.5231], ["Rb", "1a", 0.4009, 0.2871, 0.8976], ["Rb", "1a", 0.5059, 0.8895, 0.6077], ["Rb", "1a", 0.5258, 0.9097, 0.1191], ["Rb", "1a", 0.6036, 0.3811, 0.4903], ["Rb", "1a", 0.9006, 0.7829, 0.3974], ["O", "1a", 0.0117, 0.6827, 0.7215], ["O", "1a", 0.1992, 0.8291, 0.7649], ["O", "1a", 0.2536, 0.9517, 0.3081], ["O", "1a", 0.2696, 0.0887, 0.481], ["O", "1a", 0.2954, 0.424, 0.2389], ["O", "1a", 0.4493, 0.5872, 0.2526], ["O", "1a", 0.5613, 0.6378, 0.8079], ["O", "1a", 0.7005, 0.6615, 0.9816], ["O", "1a", 0.7255, 0.1863, 0.003], ["O", "1a", 0.7743, 0.3269, 0.1916], ["O", "1a", 0.8079, 0.1296, 0.5393], ["O", "1a", 0.957, 0.1488, 0.7009]], "relaxed_in": "r²SCAN", "starting_structure": "a measured one from the Crystallography Open Database"}, "ground_state": {"method": "r²SCAN", "program": "dft", "energy_above_hull_meV_per_atom": 0, "magnetic_order": "ferromagnetic", "kind_of_order_is_decided_in_this_method": false}, "notes_on_the_results": {"notes": ["The anisotropy is not settled, since the spins' response to spin–orbit coupling could not be solved.", "The remaining notes are on the crystal's structure and ground state.", "The crystal's relaxation began in space group I-43d with 20 atoms in the primitive cell, and didn't keep that symmetry.", "The magnetic order is undecided, since the lowest states are too close to rank with confidence.", "The crystal's O₂ or O₃ groups have unpaired electrons, which r²SCAN spreads into a band. The superoxides of K, Rb and Cs are really insulators (Kováčik et al., 2012, arXiv:1206.1423), and this crystal may well be one too."]}, "run_times": {"this_calculation": ["r²SCAN single point with force-theorem magnetic anisotropy, stopped by an error (40 atoms, 60 k-points, spin-polarised): 22 min on 16 vCPUs (AMD EPYC)."]}}